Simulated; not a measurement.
{"formula": "C10H11N3O2S", "space_group": "Cc", "property": "effective masses", "method": {"name": "r²SCAN+rVV10 without spin–orbit coupling or phonons, as the bare bands' conductivity masses, averaged over each edge's carriers at 300 K", "program": "The DFT code and BoltzTraP2 26.3.1"}, "notes": ["A carrier's mass is the harmonic mean over directions.", "The distance to the next band is the least at one k-point, among the states within 0.1 eV of the edge.", "Coordinates of k are in the reciprocal axes of the conventional cell.", "The remaining notes are on the crystal's structure and ground state.", "In a crystal of molecules, the gap in r²SCAN+rVV10 was typically 35 to 45% narrower than by G₀W₀ in our tests."], "values": {"electron_mass_mₑ": 4.4, "electron_masses_by_direction_mₑ": {"at 9° from c": 3.0, "along b": 4.2, "at 9° from the normal to the bc plane": 9.3}, "electron_density_of_states_mass_mₑ": 5.7, "effective_density_of_conduction_states_at_300_K_per_cm3": 3.5e+20, "conduction_bottom_at": "near k = (0, 0.38, 0)", "distance_to_the_next_conduction_band_eV": 0.06, "hole_mass_mₑ": 9.8, "hole_masses_by_direction_mₑ": {"at 5° from a": 5.3, "along b": 13, "at 5° from the normal to the ab plane": 22}, "hole_density_of_states_mass_mₑ": 13, "effective_density_of_valence_states_at_300_K_per_cm3": 1.2e+21, "valence_top_at": "zone-boundary point k = (0.5, 0.5, 0)", "distance_to_the_next_valence_band_eV": 0.0}, "structure": {"cell": {"a": 14.913, "b": 7.372, "c": 9.557, "beta": 97.43}, "sites": [["C", "4a", 0, 0.0065, 0], ["C", "4a", 0.0083, 0.1266, 0.384], ["C", "4a", 0.0382, 0.4675, 0.8196], ["C", "4a", 0.2324, 0.1545, 0.1071], ["C", "4a", 0.2649, 0.0112, 0.0335], ["C", "4a", 0.2713, 0.3249, 0.1005], ["C", "4a", 0.3364, 0.0373, 0.9558], ["C", "4a", 0.3419, 0.3532, 0.0206], ["C", "4a", 0.3762, 0.2077, 0.9481], ["C", "4a", 0.4644, 0.0998, 0.7613], ["H", "4a", 0.0273, 0.0524, 0.6015], ["H", "4a", 0.0389, 0.1277, 0.9827], ["H", "4a", 0.069, 0.4312, 0.6188], ["H", "4a", 0.1289, 0.1426, 0.7824], ["H", "4a", 0.19, 0.3151, 0.8418], ["H", "4a", 0.1779, 0.1352, 0.17], ["H", "4a", 0.2357, 0.1229, 0.5394], ["H", "4a", 0.247, 0.4392, 0.1564], ["H", "4a", 0.3617, 0.0778, 0.4028], ["H", "4a", 0.4022, 0.026, 0.7266], ["H", "4a", 0.4843, 0.1686, 0.6694], ["O", "4a", 0.0577, 0.438, 0.9471], ["O", "4a", 0.07, 0.1149, 0.3107], ["N", "4a", 0.0784, 0.3834, 0.7199], ["N", "4a", 0.1525, 0.2654, 0.7535], ["N", "4a", 0.447, 0.2345, 0.8652], ["S", "4a", 0.3843, 0.4274, 0.5055]], "relaxed_in": "r²SCAN+rVV10", "starting_structure": "a measured one from the Crystallography Open Database"}, "ground_state": {"method": "r²SCAN+rVV10", "program": "dft", "energy_above_hull_meV_per_atom": 223, "magnetic_order": "none"}, "notes_on_the_results": {"notes": ["The remaining notes are on the crystal's structure and ground state.", "Its volume ends 6% smaller than in the measured structure from which it began. The calculation leaves out thermal and zero-point expansion."], "on_the_method": {"known_error": "We have no test on crystals of molecules or on bands as narrow as its electrons' and holes', whose masses depend strongly on the functional, and whose real carriers often hop as small polarons."}}, "run_times": {"this_property": ["r²SCAN+rVV10 single point with band energies, 6 runs (54 atoms, 18 k-points): from 8 s (bands at 2 k-points) to 1.8 min (bands at 320 k-points) on 16 vCPUs, summing to 4.9 min.", "BoltzTraP2, band interpolation and Boltzmann transport (54 atoms, 6 bands, 318 irreducible k-points): 5 s on 4 vCPUs (AMD EPYC).", "Together these used 78 vCPU-minutes."]}}